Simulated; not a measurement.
{"formula": "In5P3S3", "space_group": "Pmm2", "property": "Pockels effect", "method": {"name": "r²SCAN perturbation theory for χ⁽²⁾, the Raman tensors and the Born charges, and r²SCAN+rVV10 finite displacements for the vibrations at Γ, in a clamped cell at 0 K and at low optical frequency", "program": "The DFT code, with our own scripts for combining those by Veithen, Gonze and Ghosez's formula", "known_error": "In our tests on three crystals whose gaps in r²SCAN are under 1.5 eV, CdSe's r was 0.9 times the measured one, GaAs's 1.4 times, and CuCl's had the wrong sign."}, "notes": ["r is in Voigt's notation, with x, y and z along a, b and c. Symmetry gives the entries that aren't listed, and all change sign in the inverted crystal.", "Each largest value is over all polarisations of the light and directions of the field. The field's sense, which isn't given, is the one that makes r positive, and its parts' signs follow that.", "A field E changes the refractive index n by −n³rE/2.", "The remaining notes are on the crystal's structure and ground state.", "The gap in r²SCAN+rVV10 is typically 20 to 30% too narrow, by our tests."], "structure": {"cell": {"a": 4.084, "b": 12.206, "c": 5.789}, "sites": [["In", "1a", 0, 0, 0], ["In", "2g", 0, 0.3456, 0.0117], ["In", "2h", 0.5, 0.1722, 0.5046], ["P", "1c", 0.5, 0, 0.2577], ["P", "2g", 0, 0.174, 0.761], ["S", "1b", 0, 0.5, 0.7552], ["S", "2h", 0.5, 0.3451, 0.2736]], "relaxed_in": "r²SCAN+rVV10", "starting_structure": "a calculated one, made by putting other elements into a structure from the Materials Project or the Crystallography Open Database and relaxing it with the learned potential PET-OMat"}, "values": {"largest_r_pm_per_V": 5.05, "largest_n3r_pm_per_V": 99.6, "largest_n3r_over_the_permittivity_along_the_field_pm_per_V": 7.3, "of_the_largest_r": {"light_polarised": "at θ = 47° from z and φ = 0° from x", "field": "at θ = 71° from z and φ = 0° from x", "electrons_part_pm_per_V": 3.39, "ions_part_pm_per_V": 1.66, "clamped_permittivity_along_the_field": 14.3, "vibrations_that_give_most": [{"frequency_cm-1": 46, "part_pm_per_V": 2.03, "kinetic_energy": "93% on S"}]}, "of_the_largest_n3r_over_the_permittivity": {"light_polarised": "at θ = 52° from z and φ = 0° from x", "field": "at θ = 49° from z and φ = 0° from x", "refractive_index": 2.704, "r_pm_per_V": 4.7, "electrons_part_pm_per_V": 3.48, "ions_part_pm_per_V": 1.21, "clamped_permittivity_along_the_field": 12.7, "vibrations_that_give_most": [{"frequency_cm-1": 46, "part_pm_per_V": 1.58, "kinetic_energy": "93% on S"}]}, "r_pm_per_V": {"r51": -4.8, "r13": -2.66, "r23": 2.24, "r42": 2.2, "r33": -0.39}, "electrons_parts_pm_per_V": {"r51": -2.99, "r13": -2.9, "r23": 2.55, "r42": 2.52, "r33": -0.47}, "ions_parts_pm_per_V": {"r51": -1.82, "r13": 0.23, "r23": -0.31, "r42": -0.32, "r33": 0.08}, "refractive_indices_for_light_polarised": {"along a": 2.72, "along b": 2.664, "along c": 2.678}}, "ground_state": {"method": "r²SCAN+rVV10", "program": "dft", "energy_above_hull_meV_per_atom": 42, "magnetic_order": "none"}, "notes_on_the_results": {"notes": ["The electrons' response keeps r²SCAN's own gap, which is about 1.2 eV on its k-mesh, though a mesh can miss the band edges. The cell is clamped, as above its acoustic resonances, so the part that a piezoelectric strain adds is left out.", "The product n³r is largest for about the same light and field as r."]}, "run_times": {"this_property": ["r²SCAN DFPT Raman tensors and χ⁽²⁾ with their ground state (11 atoms, 48 k-points, 1,056-point k-mesh for the density and further k-points of its own for the field's response): 17 min on 16 vCPUs (AMD EPYC).", "r²SCAN+rVV10 finite-difference Γ-point phonons with their ground state (11 atoms, 80 k-points): 86 s on 16 vCPUs (Intel Xeon).", "r²SCAN DFPT permittivity and Born charges with their ground state (11 atoms, 80 k-points, 352-point k-mesh for the density and further k-points of its own for the field's response): 47 s on 16 vCPUs (AMD EPYC 9R45).", "Together these used 5.1 vCPU-hours."]}}